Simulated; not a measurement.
{"formula": "Cs5BrF4", "space_group": "C2/m", "property": "orbital make-up of the electronic states", "method": {"name": "r²SCAN+rVV10, with Löwdin's projections of the states", "program": "our DFT code", "known_error": "In our tests on 61 crystals, our DFT code and VASP agreed within 0.05 eV on a centre and 1 point on a share nine times in ten, but another choice of orbitals often changes a share by 10 to 60% of itself, and typically moves a centre by 0.1 eV, or by 0.3 for an early metal's d and 0.7 for a metal's p."}, "notes": ["Our DFT code projects the states on free atoms' orbitals, made orthogonal by Löwdin's method, and our own script averages over energy, so counts and shares are approximate.", "A shell's centre is the mean energy of the middle 80% of its filled states, over all its element's atoms, and its marks are the means around their 10% and 90% points. Its count includes its share of the bonds, so a formally empty shell has one too.", "What a shell has below the lowest energy that is counted, as in the 2s bands of N, O and F, is left out, so its count can be short.", "Energies are from the valence-band top, and states are counted down to −12 eV, or −17 for Cs 5p. A shell may have gaps between its marks, so its centre is a mean and needn't be a level. Weight in a distant band can pull a mark far out, and the centre too.", "The shares of the highest filled and the lowest empty state are means over any states that are degenerate with them. Those within 0.3 eV can differ, since a flatter band nearby can outweigh that state.", "The empty d shell of Cs isn't projected on, so the other atoms' shares take in part of that weight.", "These states are calculated without spin–orbit coupling, which would split Br 4p and Cs 5p.", "The remaining notes are on the crystal's structure and ground state.", "The gap of a halide in r²SCAN+rVV10 is typically 25 to 35% too narrow, by our tests."], "caution": "Some of these results are doubtful; see the notes after them.", "values": {"filled_shells": {"Cs 5p": {"electrons_per_atom": 5.9, "centre_eV": -6.32, "lower_mark_eV": -6.8, "upper_mark_eV": -5.7}, "Br 4p": {"electrons_per_atom": 5.8, "centre_eV": -0.42, "lower_mark_eV": -1.0, "upper_mark_eV": -0.2}, "F 2p": {"electrons_per_atom": 5.8, "centre_eV": -1.31, "lower_mark_eV": -1.8, "upper_mark_eV": -1.0}}, "shares_within_0.3_eV_of_the_valence_band_top_percent": {"Br 4p": 95, "F 2p": 2, "the rest": 3}, "shares_within_0.3_eV_of_the_conduction_band_bottom_percent": {"F 2p": 1, "the rest": 99}, "shares_of_the_highest_filled_state_percent": {"Br 4p": 96, "F 2p": 2, "the rest": 2}, "shares_of_the_lowest_empty_state_percent": {"the rest": 100}}, "structure": {"cell": {"a": 14.124, "b": 4.327, "c": 11.231, "beta": 118.81}, "sites": [["Cs", "2a", 0, 0, 0], ["Cs", "4i", 0.2081, 0, 0.8295], ["Cs", "4i", 0.3834, 0, 0.6378], ["Br", "2c", 0, 0, 0.5], ["F", "4i", 0.1972, 0, 0.2665], ["F", "4i", 0.4093, 0, 0.1014]], "relaxed_in": "r²SCAN+rVV10", "starting_structure": "a calculated one from the Alexandria database"}, "ground_state": {"method": "r²SCAN+rVV10", "program": "our DFT code", "energy_above_hull_meV_per_atom": 50, "magnetic_order": "none"}, "notes_on_the_results": {"notes": ["The highest energy at which Cs 5p holds most of the states is −5.83 eV, and the next band begins 4.20 eV above that.", "The rest of the states lies in shells that aren't named, such as most elements' outer s, or in no orbital, as between the atoms. At the conduction-band bottom it is so large that the named shells are a poor description. Most metals' empty p shells aren't projected on, so their neighbours' counts and shares take in part of that weight."]}, "run_times": {"this_property": ["Our DFT code, r²SCAN+rVV10 single point with density of states (10 atoms, 6×6×6 k-mesh, 14×14×14 k-mesh for the density of states): 83 s on 16 vCPUs (Intel Xeon)."]}}